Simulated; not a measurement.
{"formula": "CePaO4", "space_group": "R-3m", "property": "electric field gradients and quadrupole couplings", "method": {"name": "r²SCAN", "program": "dft", "known_error": "In our tests on 74 crystals, none a known magnet or with a U, 83 quadrupole couplings lay typically 10% from the measured ones, but small ones can be far off, and in four salts with nearly degenerate d orbitals Fe's Mössbauer splittings were mostly 1.6 to 3 times too large."}, "notes": ["The gradients are for atoms at rest. Vzz is the tensor's principal value of largest size. A coupling is the size of eQVzz/h, for the isotope's tabulated quadrupole moment Q (Stone, IAEA, INDC(NDS)-0833, 2021). A site's number counts its element's sites in the structure's order.", "Spin–orbit coupling is left out, which can move the gradients at and beside Ce and Pa. In our tests it moved some heavy elements' by next to nothing, and Bi's in Bi₂Se₃ by over half.", "The gradients are those of the magnetic state, whose order, uneven filling of the orbitals or slight distortion can give a site a gradient or an asymmetry that the structure's symmetry forbids. Where it makes a site's atoms differ, the largest is given. An NQR line leaves out the hyperfine field of that order, which would split it.", "The remaining notes are on the crystal's structure and ground state.", "Few compounds of Pa have been made, so a missing competing phase is likelier than usual.", "r²SCAN leaves the 4f electron of trivalent Ce at the Fermi level, which can make an insulator a metal. A partly filled 4f shell has several states in r²SCAN, and a calculation can end in one that is up to 0.1 eV per atom above the lowest.", "The ground state's two gaps alone don't show whether spin–orbit coupling has inverted the bands.", "Beside the open 4f shell of trivalent Ce, Eu or Yb, the gap in r²SCAN usually opens at the 4f levels, and was 4 to 8 times too narrow in our tests on five oxides.", "r²SCAN can choose the wrong magnetic order, or give one to a crystal that really has none."], "caution": "The crystal's structure or ground state is in some doubt; see the notes after the results.", "structure": {"cell": {"a": 3.902, "c": 18.916}, "sites": [["Ce", "3a", 0, 0, 0], ["Pa", "3b", 0, 0, 0.5], ["O", "6c", 0, 0, 0.1329], ["O", "6c", 0, 0, 0.3842]], "relaxed_in": "r²SCAN", "starting_structure": "a calculated one from the Alexandria database"}, "values": {"sites": {"Ce": {"Vzz_1e21_V_per_m2": null}, "Pa": {"Vzz_1e21_V_per_m2": null}, "O1": {"Vzz_1e21_V_per_m2": -0.24, "asymmetry": 0.0, "Vzz_axis": "along c (towards a neighbouring Ce)", "isotope": "17O", "quadrupole_coupling_size_MHz": 0.146, "highest_NQR_line_MHz": 0.044}, "O2": {"Vzz_1e21_V_per_m2": 0.0}}}, "ground_state": {"method": "r²SCAN", "program": "dft", "energy_above_hull_meV_per_atom": 0, "magnetic_order": "antiferromagnetic", "kind_of_order_is_decided_in_this_method": false}, "notes_on_the_results": {"notes": ["In 10²¹ V/m², Vzz comes out as +2.81 (asymmetry 0.00) at Ce and −16.3 (asymmetry 0.00) at Pa. That isn't given as a value, since the f shell may be partly filled, and this calculation can't be relied on for which of its orbitals are filled.", "By Löwdin's projections, O1's p orbital along the axis of Vzz holds 1.62 electrons, and the two across it 1.59 each on average. These counts move charge from anions to cations, so they compare only between sites with like neighbours, and to about 0.03 electron. In our tests an imbalance of under 0.2 electron followed the gradient poorly.", "At O2, Vzz is under 0.005 in size, and is counted as zero.", "The remaining notes are on the crystal's structure and ground state.", "The magnetic order is undecided, since the lowest states are too close to rank with confidence."]}, "run_times": {"this_property": ["r²SCAN single point with electric field gradients (12 atoms, 256 k-points, spin-polarised): 33 s on 4 vCPUs (Intel Xeon).", "r²SCAN single point (12 atoms, 256 k-points, spin-polarised): 26 s on 4 vCPUs (Intel Xeon).", "Together these used 3.9 vCPU-minutes."]}}